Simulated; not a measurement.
{"material": "amorphous Si₄₀Al₂₅Ge₂₂B₁₃ oxide", "family": "silicate glasses and oxynitrides", "design": {"base": "Si", "second": "Al", "second_percent": 25, "third": "Ge", "third_percent": 22, "fourth": "B", "fourth_percent": 13, "nitrogen": 0}, "nominal_atomic_percent": {"Al": 8.9, "B": 4.63, "Ge": 7.83, "O": 64.41, "Si": 14.23}, "method": "One cell of this glass, which learned potentials quenched from the melt and DFT then relaxed. One cell's values scatter about the glass's. Springs kept the hot anions from pairing. So fast a quench leaves more disorder than a real glass has, and the composition may really crystallise or unmix. VASP then calculated the cells in r²SCAN+rVV10 at one k-point, without spin. A cell counts as relaxed if no force is over 0.15 eV/Å. A learned potential proposes how the ions follow a strain or a field, and directions in which it slides are pinned. That can leave one cell's modulus a fifth too high. The moduli are Voigt's averages, an upper bound. Neighbours are counted within 1.32 times the cation's usual distance to its three nearest anions, and their means are over the cations. The mean bond length averages each kind of bond's median. The formation energy is from the elements' crystals and molecules, whose runs had their own cutoff and k-meshes, with no correction. The electrons' responses are plain r²SCAN's. The spectrum is of independent electrons on a finer mesh, with the empty bands raised by HSE06's shift. Tauc's line is fitted where α is 30,000 to 200,000 per cm, and no gap is given where it ends well below the cells' lowest transitions. The index is at 633 nm, from ε∞ in a finite field, with that spectrum's dispersion.", "check_against_measurements": {"summary": "Against measurements on dense films and bulk glasses of oxides and oxynitrides, this method's mean error, and its root-mean-square error in a change, were: density 1% low and 5% (45 cases); Young's modulus 18% low and 21% (29 cases); index 1% high and 3% (34 cases); dielectric constant κ 3% low and 37% (76 cases); Tauc gap 13% low and 23% (31 cases, and 1 with no value). Over amorphous materials of all sorts, they were 1% high and 2% for 50 bond lengths, and 1% high and 13% for 53 coordination numbers. No formation energy or thermal conductivity was compared.", "properties": {"density": {"bar": "met", "least_change_taken_as_resolved": "12%"}, "Young's modulus": {"bar": "missed, with an error in a change of 21% (23% among films), against a bar of 11% and 64% for predicting no change", "least_change_taken_as_resolved": "26%"}, "refractive index": {"bar": "missed, with an error in a change of 4.1% among films, against a bar of 3.5% and 19% for predicting no change", "least_change_taken_as_resolved": "7%"}, "dielectric constant κ": {"bar": "missed, with an error in a change of 37% (45% among films), against a bar of 15% and 90% for predicting no change", "least_change_taken_as_resolved": "57%"}, "Tauc gap": {"bar": "missed, with an error in a change of 23%, against a bar of 9% and 39% for predicting no change", "least_change_taken_as_resolved": "26%"}, "mean bond length": {"bar": "missed, with an error in a change of 2.7% among films, against a bar of 2% and 22% for predicting no change", "least_change_taken_as_resolved": "4%"}, "mean coordination number": {"bar": "missed, with an error in a change of 13% (15% among films), against a bar of 10% and 69% for predicting no change", "least_change_taken_as_resolved": "17%"}}}, "caution": "Some of these results are doubtful; see the notes after them.", "atoms_in_the_cell": {"Al": 9, "B": 5, "Ge": 8, "O": 65, "Si": 14}, "density_g_per_cm3": 2.683, "youngs_modulus_gpa": 56.46, "mean_coordination": 3.917, "mean_bond_length_angstrom": 1.662, "formation_energy_ev_per_atom": -2.621, "bulk_modulus_gpa": 40.676, "shear_modulus_gpa": 22.252, "failures": [], "structure_from_the_learned_potential": {"cubic_cell_side_angstrom": 11.291, "positions_angstrom": {"Al": [[9.718, 10.747, 2.239], [7.861, 2.636, 7.006], [6.589, 1.926, 0.892], [5.404, 5.093, 5.21], [2.174, 7.527, 4.491], [2.135, 2.398, 6.988], [8.817, 2.507, 2.686], [10.619, 0.404, 6.971], [10.537, 7.469, 3.057]], "B": [[2.391, 0.809, 1.203], [8.684, 6.037, 1.293], [8.278, 8.539, 1.163], [1.712, 11.035, 6.27], [1.986, 4.663, 5.1]], "Ge": [[4.326, 6.75, 0.599], [5.977, 8.503, 2.491], [8.526, 0.557, 5.112], [11.0, 9.388, 4.95], [7.732, 7.698, 8.243], [5.979, 2.269, 4.166], [3.63, 9.171, 6.637], [2.678, 9.503, 1.935]], "O": [[6.39, 2.517, 7.936], [4.416, 7.752, 10.497], [5.125, 5.297, 0.062], [7.371, 2.078, 5.323], [1.566, 1.88, 1.12], [1.867, 5.541, 8.943], [9.535, 6.372, 3.942], [0.46, 7.842, 4.366], [1.225, 10.267, 5.274], [10.553, 2.715, 2.444], [6.1, 0.301, 0.638], [2.302, 5.707, 4.483], [7.755, 5.627, 2.204], [4.23, 3.905, 9.066], [7.174, 5.668, 4.877], [2.596, 7.948, 6.098], [10.215, 8.596, 6.296], [4.272, 9.638, 1.151], [9.113, 7.395, 1.32], [8.603, 3.787, 3.835], [5.449, 2.781, 11.231], [7.266, 10.675, 5.269], [8.758, 9.764, 1.219], [4.828, 10.329, 10.005], [3.852, 2.316, 7.015], [5.712, 10.114, 3.122], [9.078, 1.298, 6.851], [10.736, 2.86, 11.197], [8.769, 4.087, 7.164], [1.713, 3.608, 5.729], [2.853, 3.898, 10.921], [4.287, 8.586, 8.1], [9.311, 5.151, 0.477], [1.681, 2.963, 8.555], [2.924, 8.577, 3.344], [10.674, 0.432, 1.209], [10.127, 11.031, 5.385], [2.656, 6.369, 0.835], [3.45, 0.684, 0.335], [1.054, 0.987, 6.618], [0.369, 6.727, 2.003], [5.085, 6.813, 5.203], [2.153, 11.153, 2.184], [5.252, 4.58, 6.819], [5.085, 3.725, 4.201], [10.955, 10.401, 8.05], [6.628, 8.535, 9.261], [2.823, 10.736, 6.956], [6.927, 8.321, 1.031], [7.886, 6.036, 8.727], [8.764, 3.746, 9.697], [5.079, 0.832, 4.564], [4.965, 9.631, 5.616], [0.428, 6.791, 10.702], [8.895, 0.75, 3.342], [6.799, 2.173, 2.639], [10.515, 5.495, 8.681], [1.564, 8.775, 0.791], [0.467, 7.812, 8.317], [4.906, 7.144, 2.2], [7.289, 7.81, 6.551], [8.283, 2.646, 0.823], [7.052, 8.069, 3.863], [10.235, 9.369, 3.309], [9.222, 8.475, 8.673]], "Si": [[5.748, 10.63, 4.65], [4.713, 10.931, 0.215], [4.994, 3.249, 7.648], [5.053, 8.816, 9.478], [4.496, 3.936, 10.8], [9.012, 4.877, 8.535], [0.48, 6.419, 9.148], [9.303, 3.605, 11.207], [6.634, 7.274, 5.192], [11.232, 1.946, 1.212], [1.242, 7.16, 0.759], [8.353, 5.34, 3.724], [10.57, 8.836, 7.859], [2.437, 4.091, 9.36]]}}, "structure_relaxed_by_dft": {"cubic_cell_side_angstrom": 11.267, "positions_angstrom": {"Al": [[9.678, 10.627, 2.219], [7.892, 2.678, 6.952], [6.561, 1.879, 0.855], [5.373, 5.141, 5.14], [2.29, 7.511, 4.595], [2.145, 2.403, 7.004], [8.767, 2.463, 2.613], [10.598, 0.448, 6.99], [10.61, 7.463, 3.244]], "B": [[2.403, 0.779, 1.239], [8.556, 6.018, 0.976], [8.126, 8.472, 0.886], [1.743, 11.013, 6.37], [2.042, 4.639, 5.095]], "Ge": [[4.264, 6.708, 0.717], [5.906, 8.58, 2.507], [8.536, 0.571, 5.086], [11.048, 9.426, 4.985], [7.701, 7.614, 8.256], [5.985, 2.311, 4.14], [3.653, 9.152, 6.739], [2.679, 9.488, 2.037]], "O": [[6.419, 2.62, 7.879], [4.285, 7.651, 10.536], [5.082, 5.25, 0.193], [7.42, 2.14, 5.259], [1.566, 1.839, 1.122], [1.916, 5.589, 8.897], [9.464, 6.423, 3.952], [0.57, 7.829, 4.451], [1.306, 10.266, 5.329], [10.505, 2.646, 2.392], [6.094, 0.247, 0.643], [2.379, 5.694, 4.502], [7.758, 5.81, 2.086], [4.244, 3.965, 9.053], [7.118, 5.703, 4.754], [2.611, 7.923, 6.216], [10.184, 8.612, 6.27], [4.261, 9.565, 1.211], [8.725, 7.278, 0.478], [8.537, 3.843, 3.638], [5.431, 2.739, 11.159], [7.253, 10.697, 5.309], [8.839, 9.548, 1.203], [4.824, 10.206, 10.028], [3.859, 2.317, 7.051], [5.624, 10.178, 3.186], [9.06, 1.314, 6.848], [10.714, 2.705, 11.113], [8.848, 4.108, 7.052], [1.745, 3.583, 5.708], [2.839, 3.913, 10.9], [4.377, 8.47, 8.121], [9.25, 4.969, 0.42], [1.674, 3.013, 8.544], [2.993, 8.584, 3.446], [10.679, 0.327, 1.22], [10.167, 11.072, 5.367], [2.583, 6.369, 1.04], [3.445, 0.618, 0.352], [1.07, 0.991, 6.685], [0.12, 6.77, 1.919], [5.05, 6.865, 5.178], [2.195, 11.149, 2.277], [5.164, 4.623, 6.746], [5.074, 3.763, 4.136], [10.902, 10.395, 8.04], [6.616, 8.333, 9.384], [2.813, 10.692, 7.112], [6.747, 8.503, 0.983], [7.905, 5.945, 8.699], [8.811, 3.612, 9.554], [5.073, 0.912, 4.642], [4.945, 9.679, 5.697], [0.505, 6.818, 10.665], [8.852, 0.694, 3.29], [6.773, 2.148, 2.596], [10.544, 5.472, 8.683], [1.531, 8.78, 0.917], [0.448, 7.819, 8.283], [4.925, 7.122, 2.281], [7.256, 7.764, 6.56], [8.258, 2.511, 0.734], [7.026, 8.16, 3.863], [10.273, 9.327, 3.353], [9.166, 8.457, 8.641]], "Si": [[5.719, 10.673, 4.72], [4.708, 10.843, 0.241], [4.993, 3.302, 7.617], [5.044, 8.675, 9.55], [4.486, 3.927, 10.792], [9.063, 4.827, 8.47], [0.514, 6.435, 9.117], [9.287, 3.466, 11.093], [6.611, 7.308, 5.159], [11.206, 1.852, 1.189], [1.183, 7.174, 0.81], [8.301, 5.403, 3.581], [10.517, 8.834, 7.846], [2.459, 4.136, 9.331]]}}, "notes_on_the_results": {"known_limit": "Over the 6 cells of amorphous Si₄₀Al₂₅Ge₂₂B₁₃ oxide, 2 of the 29 B atoms have only two neighbours. The learned potential's fast quench often leaves such atoms, so boron's coordination here, and the properties that depend on it, needn't be a real glass's."}, "run_times": ["melt and quench on the learned potential PET-MAD-S 1.6 (with VASP's single points, to correct its pressure), 6 runs (101 to 104 atoms): 4,538 to 8,718 s each on 4 vCPUs (AMD EPYC, Intel Xeon).", "r²SCAN+rVV10 relaxation in VASP, 6 runs (101 to 104 atoms): 668 to 5,391 s each on 16 vCPUs (AMD EPYC, Intel Xeon).", "r²SCAN response to a field in VASP, 4 runs (101 to 104 atoms): 979 to 2,448 s each on 16 vCPUs (AMD EPYC, Intel Xeon).", "r²SCAN response to a field in VASP (again, by damped steps, as the Born charges had missed their sum rule), 2 runs (101 to 104 atoms): 1,166 to 2,370 s each on 16 vCPUs (AMD EPYC, Intel Xeon).", "r²SCAN+rVV10 force constants in VASP, 4 runs (101 to 104 atoms): 956 to 1,632 s each on 16 vCPUs (AMD EPYC, Intel Xeon).", "r²SCAN+rVV10 elastic constants in VASP, 6 runs (101 to 104 atoms): 1,434 to 2,307 s each on 16 vCPUs (AMD EPYC, Intel Xeon).", "HSE06 levels in VASP, 4 runs (101 to 104 atoms): 176 to 245 s each on 16 vCPUs (AMD EPYC, Intel Xeon).", "r²SCAN optical spectrum in VASP, 4 runs (101 to 104 atoms): 424 to 931 s each on 16 vCPUs (AMD EPYC, Intel Xeon)."]}